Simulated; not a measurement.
{"formula": "LiCm2HO3", "space_group": "Immm", "property": "effective masses", "method": {"name": "r²SCAN without spin–orbit coupling or phonons, as the bare bands' conductivity masses, averaged over each edge's carriers at 300 K", "program": "The DFT code and BoltzTraP2 26.3.1", "known_error": "We have no test on magnets or on f bands, whose masses depend strongly on the functional."}, "notes": ["A carrier's mass is the harmonic mean over directions.", "The distance to the next band is the least at one k-point, among the states within 0.1 eV of the edge.", "The moments are held in their order, which a real crystal may have lost at 300 K. Another order, even of nearly the same energy, can halve or double a heavy mass.", "In reality an actinide's 5f bands are much changed by spin–orbit coupling and by correlation, which are left out, so the figures for any edge that is made of them are only a rough guide.", "Coordinates of k are in the reciprocal axes of the conventional cell.", "The remaining notes are on the crystal's structure and ground state.", "Nearly all the compounds of Cm from which the hull is built are copies of like elements' compounds, so a missing competing phase is likelier than usual.", "The gap in r²SCAN is typically 20 to 30% too narrow, by our tests.", "With spin–orbit coupling a gap in r²SCAN is usually too narrow, so it needn't be nearer the real one than the gap without.", "r²SCAN can choose the wrong magnetic order, or give one to a crystal that really has none."], "caution": "Some of these results are doubtful; see the notes after them.", "structure": {"cell": {"a": 3.463, "b": 3.664, "c": 12.486}, "sites": [["Li", "2a", 0, 0, 0], ["Cm", "4i", 0, 0, 0.3641], ["O", "2d", 0.5, 0, 0.5], ["O", "4i", 0, 0, 0.1764], ["H", "2b", 0, 0.5, 0.5]], "relaxed_in": "r²SCAN", "starting_structure": "a calculated one, made by putting other elements into a structure from the Materials Project or the Crystallography Open Database, with its cell estimated from like compounds, by learned potentials and a fit to DFT's volumes"}, "values": {"electron_mass_mₑ": 0.61, "electron_masses_by_direction_mₑ": {"along a": 0.45, "along b": 0.53, "along c": 1.3}, "electron_density_of_states_mass_mₑ": 0.98, "effective_density_of_conduction_states_at_300_K_per_cm3": 2.4e+19, "conduction_bottom_at": "near k = (0, 0, 0.6)", "distance_to_the_next_conduction_band_of_its_spin_eV": 0.81, "hole_mass_mₑ": 1.6, "hole_masses_by_direction_mₑ": {"along a": 0.94, "along b": 1.4, "along c": 9.6}, "hole_density_of_states_mass_mₑ": 3.6, "effective_density_of_valence_states_at_300_K_per_cm3": 1.7e+20, "valence_top_at": "near k = (0, 0.46, 1)", "distance_to_the_next_valence_band_of_its_spin_eV": 0.55}, "ground_state": {"method": "r²SCAN", "program": "dft", "energy_above_hull_meV_per_atom": 9, "magnetic_order": "antiferromagnetic"}, "notes_on_the_results": {"notes": ["HSE06 puts the conduction bottom near k = (0, 0, 0.5), so the electrons' masses may differ from these.", "HSE06 puts the valence top at zone-boundary point k = (0, 0.5, 0.5), so the holes' masses may differ from these."]}, "run_times": {"this_property": ["r²SCAN single point with band energies, 5 runs (7 atoms, 480 k-points, spin-polarised): from 14 s to 35 s (both of those: bands at 320 k-points) on 16 vCPUs, summing to 1.9 min.", "r²SCAN single point with band energies (7 atoms, 480 k-points, bands at 2 k-points, spin-polarised): 37 s on 4 vCPUs (Intel Xeon).", "BoltzTraP2, band interpolation and Boltzmann transport (7 atoms, 4 bands, 617 irreducible k-points): 12 s on 4 vCPUs (Intel Xeon).", "Together these used 34 vCPU-minutes."]}}